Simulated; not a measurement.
{"formula": "CaCuN", "space_group": "C2/c", "property": "band gap", "method": {"name": "HSE06, without phonons or spin–orbit coupling, but for the values that name the coupling", "program": "dft", "known_error": "In our tests on 80 compounds of Cu or Ag, HSE06 missed the measured gap by 0.35 eV on average, and was usually too narrow."}, "notes": ["Coordinates of k are in the reciprocal axes of the conventional cell."], "values": {"band_gap_eV": 1.51, "gap_type": "direct", "valence_top_at": "zone-boundary point k = (1, 0, 0)", "conduction_bottom_at": "zone-boundary point k = (1, 0, 0)", "least_direct_gap_eV": 1.51, "band_gap_with_spin_orbit_eV": 1.5}, "structure": {"cell": {"a": 13.319, "b": 5.149, "c": 8.356, "beta": 104.31}, "sites": [["Ca", "4e", 0, 0.257, 0.25], ["Ca", "8f", 0.169, 0.2389, 0.6232], ["Cu", "4c", 0.25, 0.25, 0], ["Cu", "8f", 0.0676, 0.26, 0.9213], ["N", "4a", 0, 0, 0], ["N", "8f", 0.1634, 0.4973, 0.3735]], "relaxed_in": "r²SCAN", "starting_structure": "a guess, made by putting other elements into another crystal's structure, and relaxing or resizing it with learned potentials"}, "ground_state": {"method": "r²SCAN", "program": "dft", "energy_above_hull_meV_per_atom": 27, "band_gap_eV": 0.75, "magnetic_order": "none"}, "notes_on_the_results": {"notes": ["The gap with spin–orbit coupling is HSE06's, less the 0.01 eV that the coupling takes from the gap in r²SCAN on this structure.", "The remaining notes are on the crystal's structure and ground state.", "The crystal lies 27 meV per atom above another structure of this formula, one from Alexandria in space group P4_2/mmc."]}, "run_times": {"this_property": ["HSE06 single point with band energies (18 atoms, 72 k-points, bands at 4 k-points): 46 s on 16 vCPUs (AMD EPYC).", "r²SCAN+SOC single point with band energies (18 atoms, 72 k-points, with a search for the band edges over many further k-points): 26 s on 16 vCPUs (AMD EPYC).", "Together these used 19 vCPU-minutes.", "Of these, the runs added for a study of the band edges with spin–orbit coupling (methods run: r²SCAN+SOC) used 6.9 vCPU-minutes.", "A calculation may also rest on runs that weren't added for it."]}}